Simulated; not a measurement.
{"formula": "CoC2N4H2", "space_group": "Pnnm", "property": "orbital make-up of the electronic states", "method": {"name": "r²SCAN, with Löwdin's projections of the states", "program": "our DFT code", "known_error": "In our tests on 61 crystals, our DFT code and VASP agreed within 0.05 eV on a centre and 1 point on a share nine times in ten, but another choice of orbitals often changes a share by 10 to 60% of itself, and typically moves a centre by 0.1 eV, or by 0.3 for an early metal's d and 0.7 for a metal's p."}, "notes": ["Our DFT code projects the states on free atoms' orbitals, made orthogonal by Löwdin's method, and our own script averages over energy, so counts and shares are approximate.", "A shell's centre is the mean energy of the middle 80% of its filled states, over all its element's atoms, and its marks are the means around their 10% and 90% points. Its count includes its share of the bonds, so a formally empty shell has one too.", "Energies are from the valence-band top, and states are counted down to −12 eV. A shell may have gaps between its marks, so its centre is a mean and needn't be a level. Weight in a distant band can pull a mark far out, and the centre too.", "The shares of the highest filled and the lowest empty state are means over any states that are degenerate with them. Those within 0.3 eV can differ, since a flatter band nearby can outweigh that state.", "The rest of the states lies in shells that aren't named, such as most elements' outer s, or in no orbital, as between the atoms. Most metals' empty p shells aren't projected on, so their neighbours' counts and shares take in part of that weight.", "The remaining notes are on the crystal's structure and ground state.", "r²SCAN can choose the wrong magnetic order, or give one to a crystal that really has none."], "caution": "Some of these results are doubtful; see the notes after them.", "structure": {"cell": {"a": 6.581, "b": 8.629, "c": 3.261}, "sites": [["Co", "2a", 0, 0, 0], ["C", "4g", 0.1692, 0.3457, 0], ["N", "4g", 0.0766, 0.2299, 0], ["N", "4g", 0.2823, 0.469, 0], ["H", "4g", 0.1994, 0.5688, 0]], "relaxed_in": "r²SCAN", "starting_structure": "a calculated one from the Materials Project"}, "values": {"filled_shells": {"Co 3d": {"electrons_per_atom": 7.3, "centre_eV": -2.27, "lower_mark_eV": -5.5, "upper_mark_eV": -0.5}, "C 2p": {"electrons_per_atom": 2.0, "centre_eV": -5.77, "lower_mark_eV": -8.6, "upper_mark_eV": -3.1}, "N 2p": {"electrons_per_atom": 4.0, "centre_eV": -5.29, "lower_mark_eV": -9.5, "upper_mark_eV": -1.8}, "H 1s": {"electrons_per_atom": 0.5, "centre_eV": -9.32, "lower_mark_eV": -10.2, "upper_mark_eV": -4.2}}, "shares_within_0.3_eV_of_the_valence_band_top_percent": {"Co 3d": 76, "N 2p": 20, "C 2p": 3, "the rest": 1}, "shares_within_0.3_eV_of_the_conduction_band_bottom_percent": {"Co 3d": 92, "C 2p": 3, "N 2p": 3, "the rest": 2}, "shares_of_the_highest_filled_state_percent": {"Co 3d": 82, "N 2p": 15, "C 2p": 3}, "shares_of_the_lowest_empty_state_percent": {"Co 3d": 91, "C 2p": 4, "N 2p": 2, "the rest": 2}, "other_spins_edge_below_the_valence_band_top_eV": 0.27, "other_spins_edge_above_the_conduction_band_bottom_eV": 2.59, "top_and_bottom_have_opposite_spins": false}, "ground_state": {"method": "r²SCAN", "program": "our DFT code", "energy_above_hull_meV_per_atom": 173, "magnetic_order": "ferromagnetic"}, "notes_on_the_results": {"notes": ["What a shell has below the lowest energy that is counted, as in the 2s bands of N, O and F, is left out, so its count can be short. That limit may run through a band here, so the marks and centres of H 1s may depend on it.", "The remaining notes are on the crystal's structure and ground state.", "Without a U, the gap in r²SCAN of a compound with moments on an open d shell can be several times too narrow."]}, "run_times": {"this_property": ["Our DFT code, r²SCAN single point with density of states (18 atoms, 180 k-points, 1,071-point k-mesh for the density of states, spin-polarised): 38 s on 16 vCPUs (AMD EPYC)."]}}